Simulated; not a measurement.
{"formula": "Ni2MnFe3(PO4)6", "space_group": "R3", "property": "plasma frequency and Fermi velocity", "method": {"name": "r²SCAN+U (U = 2.4 eV on Ni, 1.7 eV on Mn and 2.5 eV on Fe)", "program": "The DFT code and BoltzTraP2 26.3.1", "known_error": "In our tests on 28 metals, its plasma frequencies missed the measured ones by 13% in the median and were mostly too high, most of all in the magnets Fe and FeSn, at 1.7 and 2.6 times the measured."}, "notes": ["BoltzTraP2 interpolated the bands from 226 irreducible k-points. The sums over the Fermi surface are at 300 K, without spin–orbit coupling. The plasma frequency is Drude's, unscreened. All electrons are taken to have one mean free path λ, which isn't calculated. Correlations that make electrons heavier are left out.", "These figures depend on the U, and this method can leave a real Mott insulator metallic.", "These are the figures of the magnetic order that is given, and can change much with that order.", "The remaining notes are on the crystal's structure and ground state.", "A non-collinear magnetic order, of which none was calculated, may be lower.", "r²SCAN+U can choose the wrong magnetic order, or give one to a crystal that really has none."], "caution": "The crystal's structure or ground state is in some doubt; see the notes after the results.", "values": {"plasma_frequency_eV": 0.7, "rms_fermi_velocity_1e5_m_per_s": 0.94, "resistivity_times_mean_free_path_1e-16_ohm_m2": 99.6, "lowest_plasma_frequency_eV": 0.49, "highest_plasma_frequency_eV": 0.78, "resistivity_times_mean_free_path_along_best_axis_1e-16_ohm_m2": 81.3, "resistivity_times_mean_free_path_along_worst_axis_1e-16_ohm_m2": 181, "spin_polarisation_of_current_percent": 36}, "structure": {"cell": {"a": 8.494, "c": 20.308}, "sites": [["Ni", "3a", 0, 0, -0.0004], ["Ni", "3a", 0, 0, 0.4993], ["Mn", "3a", 0, 0, 0.6416], ["Fe", "3a", 0, 0, 0.1434], ["Fe", "3a", 0, 0, 0.3572], ["Fe", "3a", 0, 0, 0.8561], ["P", "9b", 0.002, 0.293, 0.7491], ["P", "9b", 0.0015, 0.7038, 0.2513], ["O", "9b", 0.0024, 0.8018, 0.189], ["O", "9b", 0.0028, 0.8029, 0.3132], ["O", "9b", 0.0184, 0.2039, 0.8113], ["O", "9b", 0.0089, 0.831, 0.9255], ["O", "9b", 0.0238, 0.1874, 0.4256], ["O", "9b", 0.1478, 0.4746, 0.3539], ["O", "9b", 0.168, 0.484, 0.739], ["O", "9b", 0.1743, 0.6832, 0.244]], "relaxed_in": "r²SCAN+U (U = 2.4 eV on Ni, 1.7 eV on Mn and 2.5 eV on Fe)", "starting_structure": "a calculated one from the Materials Project"}, "ground_state": {"method": "r²SCAN+U", "program": "dft", "energy_above_hull_meV_per_atom": 45, "magnetic_order": "ferromagnetic", "kind_of_order_is_decided_in_this_method": false}, "notes_on_the_results": {"notes": ["The plasma frequency is 0.78 eV in the ab plane and 0.49 along c, with a root mean square of 0.70.", "The resistivity times λ is 81.3 × 10⁻¹⁶ Ω m² in the ab plane and 181 along c, with a harmonic mean of 99.6.", "The mean plasma frequency is 0.58 eV for the majority spin and 0.40 eV for the minority spin, which add in squares. In these sums the two spins have 0.20 and 0.05 states per eV and atom, with root-mean-square velocities of 0.87 and 1.18 × 10⁵ m/s. With one relaxation time, the current's spin polarisation is 36%, in favour of the majority spin.", "The remaining notes are on the crystal's structure and ground state.", "The magnetic order is undecided, since the lowest states are too close to rank with confidence.", "The ground state's Fermi level lies about 0.1 eV below a gap of about 1.7 eV, with 1 hole between them for every 36 atoms. A functional without exact exchange, or a high symmetry, can spread out a carrier that the real crystal traps.", "The crystal comes out as a metal with its U, which suits insulators: a U favours moments, and an order of charges or orbitals that would open a gap can be missed."]}, "run_times": {"this_property": ["r²SCAN+U single point with band energies, 7 runs (36 atoms, 6×6×6 k-mesh, spin-polarised): from 94 s (bands at 40 k-points) to 4.4 min (bands at 226 k-points) on 16 vCPUs (AMD EPYC), summing to 22 min.", "BoltzTraP2, band interpolation and Boltzmann transport, 3 runs (36 atoms, 13 bands): from 3 s (40 irreducible k-points) to 5 s (226 irreducible k-points) on 4 vCPUs (AMD EPYC), summing to 11 s.", "Together these used 5.8 vCPU-hours."]}}